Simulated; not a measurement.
{"formula": "Y2CBr2", "space_group": "R-3m", "property": "electric field gradients and quadrupole couplings", "method": {"name": "r²SCAN+rVV10", "program": "dft", "known_error": "In our tests on 74 crystals, 83 quadrupole couplings of various elements lay typically 10% from the measured ones, and within 25% four times in five, though small ones can be far off."}, "notes": ["The gradients are for atoms at rest. Vzz is the tensor's principal value of largest size. A coupling is the size of eQVzz/h, for the isotope's tabulated quadrupole moment Q (Stone, IAEA, INDC(NDS)-0833, 2021).", "The remaining notes are on the crystal's structure and ground state.", "The gap in r²SCAN+rVV10 is typically 20 to 30% too narrow, by our tests."], "structure": {"cell": {"a": 3.75, "c": 29.093}, "sites": [["Y", "6c", 0, 0, 0.3791], ["C", "3a", 0, 0, 0], ["Br", "6c", 0, 0, 0.2216]], "relaxed_in": "r²SCAN+rVV10", "starting_structure": "a calculated one from the Materials Cloud three-dimensional crystals database, as copied in the data set Massive Atomic Diversity"}, "values": {"sites": {"Y": {"Vzz_1e21_V_per_m2": 0.67, "asymmetry": 0.0}, "C": {"Vzz_1e21_V_per_m2": 0.186, "asymmetry": 0.0}, "Br": {"Vzz_1e21_V_per_m2": 4.41, "asymmetry": 0.0, "Vzz_axis": "along c", "isotope": "79Br", "quadrupole_coupling_size_MHz": 32.9, "highest_NQR_line_MHz": 16.5}}}, "ground_state": {"method": "r²SCAN+rVV10", "program": "dft", "energy_above_hull_meV_per_atom": 0, "magnetic_order": "none"}, "notes_on_the_results": {"notes": ["By Löwdin's projections, Br's p orbital along the axis of Vzz holds 1.77 electrons, and the two across it 1.79 each on average. These counts move charge from anions to cations, so they compare only between sites with like neighbours, and to about 0.03 electron. In our tests an imbalance of under 0.2 electron followed the gradient poorly."]}, "run_times": {"this_property": ["r²SCAN+rVV10 single point with electric field gradients (5 atoms, 432 k-points): 6 s on 4 vCPUs (AMD EPYC).", "r²SCAN+rVV10 single point (5 atoms, 432 k-points): 5 s on 4 vCPUs (AMD EPYC).", "Together these used 44 vCPU-seconds."]}}